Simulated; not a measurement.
{"formula": "Na2UTeO7", "space_group": "Ama2", "property": "Seebeck coefficient against doping and temperature", "of": {"carriers": "electrons"}, "method": {"name": "Boltzmann equation at a constant relaxation time, on HSE06's bands with spin–orbit coupling, as our own script fitted them to its levels and r²SCAN's", "program": "The DFT code and BoltzTraP2 26.3.1", "known_error": "In our only tests with gaps over 1 eV in r²SCAN, on three oxides and TiCoSb, whose gaps reach 2.2 eV, it fell short of all 14 measured coefficients, typically by a third."}, "notes": ["BoltzTraP2 interpolated the bands from 98 k-points that symmetry leaves distinct, and misses further points near the edges by about 2 meV.", "Each mass is that of one parabolic band with as many electrons and the same conductivity or Seebeck coefficient.", "The values without an axis are for grains of all orientations side by side.", "While one sign of carrier conducts, the coefficient depends on how the relaxation time changes with energy, and not on its length. The second set of values has scattering in proportion to the density of states, which in doped crystals missed measurements by more, nearly always falling short, and sometimes had the wrong sign.", "Doping only moves the Fermi level in the static crystal's bands, which is crude at 10²¹ per cm³. Phonon drag and polarons are left out, and whether the crystal can be so doped or so heated isn't calculated.", "The remaining notes are on the crystal's structure and ground state.", "Where empty 5f levels set the gap, that in r²SCAN can be far narrower than a hybrid functional's, and we haven't tested it against measurement.", "With spin–orbit coupling a gap in r²SCAN is usually too narrow, so it needn't be nearer the real one than the gap without."], "caution": "Some of these results are doubtful; see the notes after them.", "values": {"net_doping_per_cm3": [1e+18, 1e+19, 1e+20, 1e+21], "seebeck_coefficient_microvolt_per_K": {"300 K": [-747, -548, -349, -146], "600 K": [-788, -589, -390, -189], "900 K": [-817, -618, -420, -220]}, "seebeck_coefficient_with_scattering_by_density_of_states_microvolt_per_K": {"300 K": [-726, -528, -330, -130], "600 K": [-774, -575, -376, -175], "900 K": [-807, -609, -410, -210]}, "seebeck_coefficient_by_axis_microvolt_per_K": {"a": {"300 K": [-751, -552, -354, -152], "600 K": [-792, -594, -395, -194], "900 K": [-822, -623, -424, -225]}, "b": {"300 K": [-755, -556, -357, -151], "600 K": [-787, -589, -390, -187], "900 K": [-814, -616, -417, -216]}, "c": {"300 K": [-725, -526, -328, -128], "600 K": [-779, -580, -382, -182], "900 K": [-813, -615, -416, -217]}}, "conductivity_over_relaxation_time_1e18_per_ohm_m_s": {"300 K": [0.0018, 0.018, 0.18, 1.6], "600 K": [0.00099, 0.0098, 0.097, 0.87], "900 K": [0.00062, 0.0062, 0.062, 0.56]}, "conductivity_over_relaxation_time_by_axis_1e18_per_ohm_m_s": {"a": {"300 K": [0.0021, 0.021, 0.2, 1.8], "600 K": [0.0011, 0.011, 0.11, 1.0], "900 K": [0.00073, 0.0073, 0.073, 0.67]}, "b": {"300 K": [0.0022, 0.022, 0.22, 2.0], "600 K": [0.0012, 0.012, 0.12, 1.1], "900 K": [0.00077, 0.0077, 0.077, 0.7]}, "c": {"300 K": [0.0012, 0.012, 0.12, 0.97], "600 K": [0.00059, 0.0059, 0.058, 0.5], "900 K": [0.00036, 0.0036, 0.036, 0.32]}}, "fermi_level_above_the_conduction_band_bottom_eV": {"300 K": [-0.18, -0.12, -0.06, 0.01], "600 K": [-0.41, -0.29, -0.17, -0.04], "900 K": [-0.65, -0.48, -0.3, -0.11]}, "conductivity_mass_in_electron_masses": {"300 K": [15, 15, 15, 18], "600 K": [29, 29, 29, 33], "900 K": [45, 45, 46, 50]}, "seebeck_mass_in_electron_masses": {"300 K": [7.1, 7.1, 7.0, 5.9], "600 K": [4.9, 4.9, 4.8, 4.4], "900 K": [4.1, 4.1, 4.0, 3.8]}, "highest_power_factor_over_relaxation_time_1e10_W_per_m_K2_s": {"300 K": 3.8, "600 K": 3.1, "900 K": 2.7}, "doping_at_that_power_factor_per_cm3": {"300 K": 6e+20, "600 K": 9e+20, "900 K": 1e+21}, "seebeck_coefficient_at_that_power_factor_microvolt_per_K": {"300 K": -192, "600 K": -199, "900 K": -220}, "gap_of_these_bands_eV": 3.63}, "structure": {"cell": {"a": 7.534, "b": 10.406, "c": 7.531}, "sites": [["Na", "4a", 0, 0, 0], ["Na", "4b", 0.25, 0.2305, 0.2621], ["U", "4b", 0.25, 0.2373, 0.75], ["Te", "4a", 0, 0, 0.5188], ["O", "4b", 0.25, 0.0532, 0.5262], ["O", "4b", 0.25, 0.1474, 0.964], ["O", "4b", 0.25, 0.3279, 0.5401], ["O", "8c", 0.0175, 0.371, 0.1955], ["O", "8c", 0.0457, 0.3786, 0.8363]], "relaxed_in": "r²SCAN", "starting_structure": "a calculated one from the Materials Project"}, "ground_state": {"method": "r²SCAN", "program": "dft", "energy_above_hull_meV_per_atom": 0, "magnetic_order": "none"}, "notes_on_the_results": {"notes": ["The electrons are so heavy that they may hop rather than move in bands, which the calculation assumes.", "The bands are r²SCAN's, corrected by a fit to HSE06's own levels at 38 k-points. Near the edges the fit misses a point that is left out of it by about 7 meV, on average.", "The bands have a gap of 3.63 eV, against a gap of 2.01 eV in r²SCAN with spin–orbit coupling. HSE06 places f bands only roughly, so these results would be unreliable if the narrow f bands of U lay near a band edge, which this calculation doesn't tell.", "Within 0.3 eV of their bottom, the conduction bands have minima at a point near k = (0, 0.37, 0) (one valley, in one spin–orbit branch), at Γ (one valley, in one spin–orbit branch, 0.02 eV higher), at the zone-boundary point k = (0.5, 0, 0) (one valley, in one spin–orbit branch, 0.03 eV higher), at the zone-boundary point k = (0, 1, 0) (one valley, in one spin–orbit branch, 0.07 eV higher) and further off at other points. Here k is in the reciprocal axes of the conventional cell. Valleys with a barrier of under 15 meV between them count as one. Where the coupling parts the spins, a valley that is named for a point may lie beside it.", "The electrons are so heavy that their band is probably the f band of U, so these values are unreliable.", "The highest power factor is sought among the dopings of 10¹⁷ to 10²¹ per cm³ that give the coefficient the carriers' own sign, and leave the Fermi level within 0.5 eV of the gap. At 900 K it is still rising at one of those limits."]}, "run_times": {"this_property": ["r²SCAN+SOC single point with band energies, 5 runs (22 atoms, 36 k-points): from 21 s (bands at 8 k-points) to 97 s (bands at 59 k-points) on 16 vCPUs, summing to 4.0 min.", "Gaussian-process model of a hybrid's correction to the bands, 3 runs: 2 to 3 s each on 4 vCPUs (AMD EPYC), summing to 7 s.", "HSE06+SOC single point with band energies, 5 runs (22 atoms, 3×3×3 k-mesh, bands at 6 k-points, light settings): 6.3 to 9.9 min each on 32 vCPUs (Intel Xeon), summing to 39 min.", "BoltzTraP2, band interpolation and Boltzmann transport (22 atoms, 36 bands, 98 irreducible k-points): 8 s on 4 vCPUs (AMD EPYC).", "BoltzTraP2, band interpolation and search for valleys (22 atoms, 36 bands, 98 irreducible k-points): 3 s on 4 vCPUs (AMD EPYC).", "Together these used 22 vCPU-hours."]}}